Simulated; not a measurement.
{"formula": "CdZnSe2", "space_group": "Pmn2_1", "property": "point defect", "of": {"defect": "Se on Zn's site"}, "method": {"name": "HSE06 supercell at one k-point, with the atoms held where r²SCAN+rVV10 left them after a search in PBEsol, and corrected for its size", "program": "VASP 6.6.1, with our DFT code for the band gap and the permittivities, and pydefect 0.10.1 for the correction", "known_error": "This sort of defect wasn't checked systematically, but donors' levels deeper than 0.1 eV were 0.3 eV from measured ones on average, and anion vacancies' 0.5 eV."}, "notes": ["Charges from +4 to −2 were calculated, in a supercell of 48 atoms whose images lie 9.9 Å apart. There, at one mean-value k-point, away from Γ, VASP relaxed 29 defect structures with PBEsol, and then, with r²SCAN+rVV10, the best at each charge that the defect held. A relaxation stops, often at its first step in the second functional, once it is predicted to gain under 4 meV more in the first or 8 meV in the second, and that gain is counted. One that runs out of steps may have up to 50 meV left. The size correction (after Kumagai and Oba) uses a static permittivity of 9.4 to 9.8 by axis.", "Only the nearest neighbours are listed, so longer bonds may be left out.", "The remaining notes are on the crystal's structure and ground state.", "The gap in r²SCAN+rVV10 is typically 20 to 30% too narrow, by our tests."], "caution": "Some of these results are doubtful; see the notes after them.", "structure": {"cell": {"a": 4.119, "b": 7.26, "c": 6.751}, "sites": [["Cd", "2a", 0, 0.0935, 0], ["Zn", "2a", 0, 0.4228, 0.4973], ["Se", "2a", 0, 0.1042, 0.6106], ["Se", "2a", 0, 0.4351, 0.1325]], "relaxed_in": "r²SCAN+rVV10", "starting_structure": "a calculated one from the Alexandria database"}, "values": {"host_band_gap_eV": 1.85, "stable_charges": [2, 1, 0, -2], "transition_levels": [{"charges": "+2/+1", "above_valence_band_eV": 0.01, "below_conduction_band_eV": 1.84}, {"charges": "+1/0", "above_valence_band_eV": 0.29, "below_conduction_band_eV": 1.56}, {"charges": "0/-2", "above_valence_band_eV": 1.53, "below_conduction_band_eV": 0.32}]}, "ground_state": {"method": "r²SCAN+rVV10", "program": "our DFT code", "energy_above_hull_meV_per_atom": 17, "magnetic_order": "none"}, "notes_on_the_results": {"notes": ["VASP then ran HSE06 on five of the defect's structures and on the perfect cell, with the atoms held. Those are the states that were stable in r²SCAN or might become so, and the hybrid hasn't tested any other charge. The valence-band top is the perfect cell's highest level, moved by r²SCAN's step from its k-point to the true top, and the gap of 1.8 eV is HSE06's by our DFT code.", "As the Fermi level rises through the gap, the defect's charge goes from +2 to +1, then 0, then −2. (+2/+1) lies 0.01 eV above the valence-band top and 1.84 eV below the conduction-band bottom. (+1/0) lies 0.29 eV above the valence-band top and 1.56 eV below the conduction-band bottom. (0/−2) lies 1.53 eV above the valence-band top and 0.32 eV below the conduction-band bottom. It takes more than one electron at once (negative U), and there the charge −1 lies 0.21 eV higher.", "Counting from the valence-band top, the study from r²SCAN+rVV10's energies, in the same gap, has (+1/0) at 0.31 eV; (0/−2) at 1.36 eV.", "At a charge of +2, it has 4 Se at 2.42 to 2.65 Å, where Zn had 4 Se at 2.44 to 2.48 Å. At a charge of +1, with one unpaired electron and 76% of the atoms' spin on two Se, it has 3 Se at 2.47 to 2.59 Å, where Zn had 4 Se at 2.44 to 2.48 Å (of which 1 Se is now 3.08 Å away), and lies 0.5 Å off the site. At a charge of 0, it has 3 Se at 2.50 to 2.59 Å, where Zn had 4 Se at 2.44 to 2.48 Å (of which 1 Se is now 3.42 Å away), and lies 0.9 Å off the site. At a charge of −2, it has 1 Zn at 2.46 Å, 2 Se at 2.55 to 2.83 Å and 1 Cd at 2.75 Å, where Zn had 4 Se at 2.44 to 2.48 Å (of which 2 Se are now 3.47 to 3.58 Å away), and lies 1.8 Å off the site, and one Se atom has moved 1.4 Å away from the defect's site.", "That near the valence-band top, and at so high a charge, (+2/+1) may not lie in the gap at all, given the error of the correction for the cell's size.", "The remaining notes are on the crystal's structure and ground state.", "Another structure of this formula, one built by analogy in space group I-42d, lies 13 meV per atom below the crystal."]}, "run_times": {"this_property": ["Our DFT code, r²SCAN single point, 2 runs (8 atoms): 6 s (54 k-points) and 13 s (180 k-points) on 4 vCPUs (AMD EPYC).", "Our DFT code, r²SCAN single point with band energies, 3 runs (8 atoms): from 7 s (54 k-points, bands at 4 k-points) to 16 s (108 k-points, bands at 4 k-points) on 4 vCPUs (AMD EPYC), summing to 36 s.", "Our DFT code, HSE06 single point (8 atoms, 108 k-points): 83 s on 16 vCPUs (AMD EPYC).", "Our DFT code, r²SCAN DFPT Γ-point phonons, permittivity and Born charges with their ground state (8 atoms, 128 k-points, further k-points of its own for the field's response): 2.5 min on 16 vCPUs (AMD EPYC).", "pydefect, finite-size charge corrections, 31 runs: 2 to 3 s each on 4 vCPUs (AMD EPYC), summing to 64 s.", "Its runs, timed or not, include those on the perfect crystal, and the semilocal search for the defect's structures."]}}